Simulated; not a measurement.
{"material": "amorphous Co₅₅Nb₂₀Si₁₅Hf₁₀", "nominal_atomic_percent": {"Co": 55.0, "Hf": 10.0, "Nb": 20.0, "Si": 15.0}, "how_its_cells_were_made": "The learned potential PET-OMat-S 1.0 cooled 4 melts of about 100 atoms (starting temperature 2300 to 2600 K) at 25 to 28 K/ps, with its pressure corrected to DFT's, to 45% of their starting temperature, and then to 300 K in a few ps. VASP, in r²SCAN at one k-point, with collinear spin from a ferromagnetic start, then relaxed each glass's atoms and volume at 0 K. So fast a quench leaves more disorder than a real glass has, and the composition may really crystallise or unmix.", "cell": "Number 3 of 4. One cell's values scatter about the glass's.", "atoms_in_the_cell": {"Co": 54, "Hf": 10, "Nb": 20, "Si": 15}, "structure": {"method": "A learned potential's quench, relaxed in r²SCAN by VASP.", "cubic_cell_side_angstrom": 10.959, "positions_angstrom": {"Co": [[3.67, 8.1, 9.8], [6.2, 5.46, 6.12], [10.41, 3.56, 8.28], [0.62, 2.99, 6.02], [8.5, 7.16, 6.54], [2.6, 2.24, 6.9], [9.7, 0.42, 4.33], [7.06, 8.06, 2.84], [0.61, 10.63, 10.92], [2.67, 9.31, 5.94], [10.2, 7.84, 8.13], [6.48, 1.47, 7.07], [9.14, 5.5, 8.52], [2.93, 9.65, 0.65], [4.54, 8.84, 7.68], [7.32, 9.61, 10.2], [2.59, 5.86, 10.16], [5.74, 2.76, 2.32], [2.34, 3.27, 10.89], [1.67, 0.17, 2.38], [0.99, 6.89, 2.92], [0.6, 6.47, 0.67], [4.36, 6.12, 8.15], [7.61, 4.13, 1.91], [5.57, 5.62, 2.07], [0.15, 9.16, 3.86], [4.97, 6.23, 10.7], [5.41, 1.65, 4.52], [9.55, 2.49, 1.23], [2.66, 4.96, 6.01], [7.4, 0.37, 5.28], [2.73, 0.87, 0.02], [3.15, 5.67, 3.46], [6.5, 7.74, 5.16], [0.52, 5.95, 9.06], [8.52, 4.23, 10.59], [2.91, 2.67, 2.41], [7.11, 3.14, 5.52], [0.78, 9.88, 7.83], [7.0, 10.92, 2.94], [3.16, 0.76, 4.43], [4.65, 2.27, 0.29], [4.32, 4.19, 9.67], [10.08, 6.73, 4.44], [9.68, 8.71, 0.13], [0.99, 4.76, 4.13], [9.46, 10.09, 6.59], [2.71, 10.23, 8.99], [7.9, 3.18, 8.29], [1.64, 7.09, 5.06], [8.1, 7.7, 9.04], [5.9, 2.46, 9.2], [7.55, 0.8, 9.0], [9.58, 3.97, 4.75]], "Hf": [[4.16, 0.33, 6.91], [7.27, 1.31, 0.54], [9.28, 1.8, 6.64], [2.14, 7.39, 7.65], [1.07, 8.35, 10.05], [4.82, 3.55, 7.05], [4.39, 0.43, 2.12], [9.59, 10.33, 9.16], [10.93, 5.53, 6.52], [0.96, 0.26, 5.65]], "Nb": [[9.91, 4.84, 2.32], [5.34, 8.76, 1.13], [7.71, 5.83, 4.0], [5.05, 10.73, 9.9], [8.54, 9.05, 4.57], [3.04, 7.09, 1.32], [0.98, 1.42, 8.83], [4.11, 7.0, 5.67], [7.04, 9.84, 7.39], [9.97, 0.01, 1.96], [6.72, 5.35, 8.84], [7.37, 6.63, 0.6], [5.14, 4.35, 4.17], [9.61, 7.65, 2.25], [5.39, 9.77, 4.54], [0.3, 2.37, 3.49], [0.11, 4.1, 10.66], [8.16, 2.26, 3.43], [2.85, 9.0, 3.51], [2.11, 4.24, 8.3]], "Si": [[0.92, 8.95, 1.66], [0.01, 8.39, 6.05], [9.68, 6.49, 10.45], [3.93, 4.41, 1.16], [0.81, 1.8, 0.89], [6.28, 7.37, 7.32], [4.96, 7.33, 3.33], [9.39, 2.07, 9.8], [3.56, 2.01, 9.1], [1.57, 4.68, 1.85], [2.77, 3.05, 4.72], [7.87, 9.53, 1.37], [6.2, 4.07, 0.15], [8.33, 4.71, 6.55], [5.89, 8.01, 9.57]]}}, "density": {"method": "The volume that VASP's r²SCAN gave after the learned potential's quench.", "known_error": "Against 31 measured amorphous metals it was 3% high on average, and its root-mean-square error in a change was 9%.", "g_per_cm3": 9.14}}